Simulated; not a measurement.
{"title": "Al dissolved in MoP", "series": ["Al in conducting borides, oxides and phosphides, between the sites", "Al in conducting borides, oxides and phosphides, on a metal's site", "Al in conducting borides, oxides and phosphides, on a non-metal's site", "Guests in MoP, between the sites", "Guests in MoP, on the Mo site", "Guests in MoP, on the P site"], "method": "Plane-wave PAW DFT in our DFT code, in a neutral periodic cell of the ideal crystal, of fixed size, at 0 K, with no zero-point energy or spin–orbit coupling. The learned potential PET-OMat-S 1.0 proposed starting structures, and gives none of the values. r²SCAN relaxed them with quicker settings: a 2×2×2 k-mesh, a smearing of 0.2 eV, coarser grids, larger cores for a host's late metals, and plane waves that fade out around 390 eV. r²SCAN's energies are single points at those structures, on a 5×5×5 mesh (interpolated from a coarser one) with that cutoff at 450 eV and a search for lower electronic and magnetic states, and are extrapolated from a smearing of 0.1 eV to none. PBEsol, RPBE and optB86b-vdW gave single points on the coarse mesh, with spin only where r²SCAN has moments and with those structures stretched to each one's own lattice, and take r²SCAN's correction for the mesh.", "definitions": "A solution energy is that of putting one guest atom in the crystal, and is positive where that costs energy. The guest comes from face-centred cubic Al. A removed host atom goes to a reservoir at either of two limits. Each is where the host meets that pure element (body-centred cubic Mo; black P) or, if that comes first, where the other element's vacancies cost nothing. Each method has its own limits, which are named as in r²SCAN. These are outer bounds, which ignore antisites, the host's other compounds and any that the guest would form. A relaxation volume is by how much the defect would swell the crystal at a fixed shape (which the bulk modulus also assumes), from the cell's pressure. The strain energy is roughly what that swelling would take off the solution energy, and hasn't been taken off. A route's highest saddle includes the making of any vacancy, and so is its activation energy in equilibrium, along its easiest direction. Routes and sites that aren't listed aren't compared, and may be lower.", "known_errors": "These solution energies haven't been checked against measurements. Interstitials' barriers in compounds haven't been checked against measurements. In compounds, activation energies were on average 51% off the measured ones, and 9 of 10 were too high. That misses our mark for the values. In tests, a final mesh 1.6 times as dense moved 9 solution energies by 0.03 eV on average (0.9% of their size, and 0.06 eV at most). Cells of twice the size moved 15 solution energies by 0.05 eV on average (1.4% of their size, and 0.19 eV at most). VASP in our DFT code's place moved 9 solution energies by 0.01 eV on average (0.3% of their size, and 0.03 eV at most).", "doubts": ["Some of these results are doubtful; see the notes after them."], "host": {"name": "MoP", "structure": "WC type", "space_group": "P-6m2 (187)", "r²SCAN lattice constants, Å": [3.236, 3.236, 3.181], "r²SCAN bulk modulus, GPa": 233, "supercell": "128 sites, at least 12.73 Å from their images", "formation energy, eV per atom": {"r²SCAN": -0.71, "PBEsol": -0.76, "RPBE": -0.63, "optB86b-vdW": -0.69}, "r²SCAN mean Bader charges, e": {"Mo": 0.81, "P": -0.81}, "r²SCAN chemical potentials, in eV from the pure elements'": {"Mo-rich": {"Mo": 0.0, "P": -1.41}, "P-rich": {"Mo": -1.41, "P": 0.0}}}, "sites": {"on the Mo site": {"solution energy, eV": {"against pure Mo": {"r²SCAN": 2.33, "PBEsol": 2.37, "RPBE": 2.21, "optB86b-vdW": 2.25}, "Mo-rich": {"r²SCAN": 2.33, "PBEsol": 2.37, "RPBE": 2.21, "optB86b-vdW": 2.25}, "P-rich": {"r²SCAN": 0.92, "PBEsol": 0.84, "RPBE": 0.95, "optB86b-vdW": 0.88}}, "agreement": "r²SCAN, PBEsol, RPBE and optB86b-vdW put its value against pure Mo from 2.21 to 2.37 eV, a spread of 7% of r²SCAN's value.", "in r²SCAN": {"guest's nearest atoms' distances, Å": {"P": [2.51, 2.51, 2.51, 2.51, 2.51, 2.51], "Mo": [3.17, 3.17, 3.23, 3.23, 3.24, 3.24, 3.24, 3.24]}, "guest's Bader charge, e": 2.13, "guest's Bader volume, Å³": 5.7, "guest's moment, μB": 0.0, "relaxation volume, Å³": 2.8, "those distances in the perfect crystal, Å": {"P": [2.45, 2.45, 2.45, 2.45, 2.45, 2.45], "Mo": [3.18, 3.18]}, "guest's distance from the site, Å": 0.0, "largest move of a host atom, Å": 0.06, "strain energy of the fixed cell, eV": 0.0, "atoms around the guest (x y z from it, Å)": "P -1.64 -0.95 -1.64; P -1.64 -0.95 1.64; P 0.00 1.90 -1.64; P 0.00 1.90 1.64; P 1.65 -0.95 -1.63; P 1.65 -0.95 1.63; Mo 0.00 0.00 -3.17; Mo 0.00 0.00 3.17; Mo -3.23 0.01 0.00; Mo -1.62 2.80 0.00; Mo -1.61 -2.81 0.00; Mo 1.63 2.80 0.00; Mo 1.62 -2.81 0.00; Mo 3.24 0.00 0.00"}}, "on the P site": {"solution energy, eV": {"against pure P": {"r²SCAN": 1.77, "PBEsol": 1.83, "RPBE": 1.56, "optB86b-vdW": 1.66}, "Mo-rich": {"r²SCAN": 0.36, "PBEsol": 0.31, "RPBE": 0.3, "optB86b-vdW": 0.29}, "P-rich": {"r²SCAN": 1.77, "PBEsol": 1.83, "RPBE": 1.56, "optB86b-vdW": 1.66}}, "agreement": "r²SCAN, PBEsol, RPBE and optB86b-vdW put its value against pure P from 1.56 to 1.83 eV, a spread of 15% of r²SCAN's value.", "in r²SCAN": {"guest's nearest atoms' distances, Å": {"Mo": [2.53, 2.53, 2.53, 2.53, 2.53, 2.53], "P": [3.14, 3.14, 3.21, 3.21, 3.21, 3.21, 3.22, 3.22]}, "guest's Bader charge, e": 1.59, "guest's Bader volume, Å³": 7.0, "guest's moment, μB": 0.0, "relaxation volume, Å³": 3.0, "those distances in the perfect crystal, Å": {"Mo": [2.45, 2.45, 2.45, 2.45, 2.45, 2.45], "P": [3.18, 3.18]}, "guest's distance from the site, Å": 0.0, "largest move of a host atom, Å": 0.08, "strain energy of the fixed cell, eV": 0.0, "atoms around the guest (x y z from it, Å)": "Mo 0.00 -1.93 1.63; Mo -1.67 0.97 1.63; Mo 1.68 0.97 -1.64; Mo -1.67 0.97 -1.64; Mo 1.68 0.97 1.63; Mo 0.00 -1.93 -1.64; P 0.00 0.00 3.14; P 0.00 0.00 -3.14; P 1.60 -2.79 0.00; P 3.21 0.01 0.00; P -1.60 -2.79 0.00; P 1.61 2.78 0.00; P -3.22 0.01 0.00; P -1.61 2.78 0.00"}}, "added, as an interstitial": {"solution energy, eV": {"r²SCAN": 4.56, "PBEsol": 4.77, "RPBE": 4.55, "optB86b-vdW": 4.59}, "agreement": "r²SCAN, PBEsol, RPBE and optB86b-vdW put it from 4.55 to 4.77 eV, a spread of 5% of r²SCAN's value.", "in r²SCAN": {"form": "The guest lies off the sites, 1.87 Å from the nearest.", "guest's nearest atoms' distances, Å": {"P": [2.15, 2.15, 2.16], "Mo": [2.51, 2.51, 2.51, 2.51, 2.51, 2.51]}, "guest's Bader charge, e": 2.12, "guest's Bader volume, Å³": 4.0, "guest's moment, μB": 0.0, "relaxation volume, Å³": 15.7, "atoms around the guest (x y z from it, Å)": "P -0.01 -2.15 0.00; P 1.86 1.08 0.00; P -1.87 1.08 0.00; Mo 1.67 -0.96 1.60; Mo 0.00 1.93 1.60; Mo -1.67 -0.96 1.60; Mo 1.67 -0.96 -1.60; Mo 0.00 1.93 -1.60; Mo -1.67 -0.96 -1.60", "strain energy of the fixed cell, eV": 0.1}}}, "compared": {"Mo-rich": {"lowest of these sites": {"r²SCAN": "P site", "PBEsol": "P site", "RPBE": "P site", "optB86b-vdW": "P site"}, "each route's highest saddle over the guest on its lowest site, eV": {"as an interstitial": {"r²SCAN": 5.57, "PBEsol": 5.59, "RPBE": 5.43, "optB86b-vdW": 5.54}, "by Mo vacancies": {"r²SCAN": 7.93, "PBEsol": 8.28, "RPBE": 7.46, "optB86b-vdW": 7.83}, "by P vacancies": {"r²SCAN": 3.76, "PBEsol": 3.62, "RPBE": 3.37, "optB86b-vdW": 3.68}}, "lowest of these routes": {"r²SCAN": "by P vacancies", "PBEsol": "by P vacancies", "RPBE": "by P vacancies", "optB86b-vdW": "by P vacancies"}}, "P-rich": {"lowest of these sites": {"r²SCAN": "Mo site", "PBEsol": "Mo site", "RPBE": "Mo site", "optB86b-vdW": "Mo site"}, "each route's highest saddle over the guest on its lowest site, eV": {"as an interstitial": {"r²SCAN": 5.01, "PBEsol": 5.05, "RPBE": 4.78, "optB86b-vdW": 4.95}, "by Mo vacancies": {"r²SCAN": 4.54, "PBEsol": 4.7, "RPBE": 4.3, "optB86b-vdW": 4.5}, "by P vacancies": {"r²SCAN": 6.02, "PBEsol": 6.13, "RPBE": 5.23, "optB86b-vdW": 5.84}}, "lowest of these routes": {"r²SCAN": "by Mo vacancies", "PBEsol": "by Mo vacancies", "RPBE": "by Mo vacancies", "optB86b-vdW": "by Mo vacancies"}}}, "notes_on_the_results": {"doubts": ["The route by Mo vacancies has doubts, which its own record lists."]}, "run_times": ["r²SCAN relaxation of the perfect supercell, in our DFT code (128 atoms): 72 s on 16 vCPUs (AMD EPYC).", "r²SCAN single points at the full cutoff, on the fine mesh with a search for lower electronic states, and on the coarse mesh, in our DFT code (128 atoms): 1,116 s on 16 vCPUs (Intel Xeon).", "single points in PBEsol, RPBE, optB86b-vdW, in our DFT code, 4 runs (128 to 129 atoms): 131 to 818 s each on 8 vCPUs (AMD EPYC).", "relaxations of a reference crystal or molecule in each functional, in our DFT code, 8 runs (1 to 8 atoms): 5 to 62 s each on 8 vCPUs (AMD EPYC).", "a search for single sites' forms with the learned potential PET-OMat-S 1.0, which only proposes structures, 2 runs (128 atoms): 66 to 70 s each on 4 vCPUs (AMD EPYC).", "r²SCAN relaxations of one site, in our DFT code, 2 runs (128 atoms): 105 to 113 s each on 8 vCPUs (AMD EPYC).", "r²SCAN single points at the full cutoff, on the fine mesh with a search for lower electronic states, and on the coarse mesh, in our DFT code, 5 runs (128 to 129 atoms): 575 to 991 s each on 32 vCPUs (AMD EPYC, Intel Xeon).", "a search for forms and paths with the learned potential PET-OMat-S 1.0, which only proposes structures (129 atoms): 626 s on 8 vCPUs (AMD EPYC).", "a stretch of the search for the lowest path, which is many r²SCAN relaxations and elastic bands, in our DFT code (129 atoms): 2,291 s on 16 vCPUs (AMD EPYC).", "single points in HSE06, in our DFT code (129 atoms): 54 s on one H200."]}